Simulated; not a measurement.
{"formula": "C14H12MnN2O4S", "space_group": "P-1", "property": "relaxed structure and formation energy", "method": {"name": "r²SCAN+rVV10", "program": "dft", "known_error": "On molecular and organic crystals with hydrogen in our tests, none with a Hubbard U, it put 14 formation energies 0.1 eV per atom below their measured enthalpies, and made volumes 5% too small, on average. Its competing phases and elements may have used one too. Put on one zero, their energies agreed within 0.13 meV per atom in nine of ten, but about one magnetic run in fifty ended in another state."}, "notes": ["The hull is built from a list of measured and predicted phases of these elements, in the same method. Most of those were relaxed by a learned potential and then loosely by DFT, which in a few left the potential's cell as it was.", "In our tests the cohesive energies of 22 transition metals missed by 0.4 eV per atom on average, and a compound carries its elements' errors in proportion.", "The formation energy leaves out zero-point energy, which matters with so much hydrogen.", "An organic compound can lie far above the hull and still keep, since its bonds change only over high barriers.", "The groups are judged by their atoms' distances, and leave out bonds to metals.", "A label such as N1 counts that element's sites, in the structure's order.", "Our list of phases has no other structure of this formula, so none was compared.", "Without a U, the gap in r²SCAN+rVV10 of a compound with moments on an open d shell can be several times too narrow.", "r²SCAN+rVV10 can choose the wrong magnetic order, or give one to a crystal that really has none."], "values": {"formation_energy_eV_per_atom": -0.314, "energy_above_hull_meV_per_atom": 197, "cohesive_energy_eV_per_atom": 5.12, "band_gap_eV": 1.55, "gap_is_direct": true, "least_direct_gap_eV": 1.55, "density_g_per_cm3": 1.8, "volume_Å3_per_atom": 9.74, "magnetic_order": "antiferromagnetic", "kind_of_order_is_decided_in_this_method": true, "net_moment_μB_per_formula_unit": 0.0, "covalent_groups_of_non_metals_per_formula_unit": {"C10H8N2": 1, "C4H4O4S": 1}, "dimensions_of_bonding": 1, "is_polar": false, "nearest_neighbours_Å": {"H–C": 1.08, "C–O": 1.26, "N–C": 1.33, "C–S": 1.81, "Mn–O": 2.15}, "neighbours": {"N1 and N2": "2 C at 1.33 to 1.34 Å (119° apart) and 1 Mn at 2.27 to 2.28 Å", "H1, H2, H3, H4, H5, H6, H7, H8, H9, H10, H11 and H12": "1 C at 1.08 to 1.09 Å", "Mn": "4 O (3 at 2.15 and 1 at 2.16 Å) and 2 N at 2.27 and 2.28 Å [MnO₄N₂ trigonal prism]", "C1, C3, C5, C11, C13 and C14": "1 H at 1.08 Å and 2 C at 1.39 Å (C–C–C 118 to 119°)", "C2 and C10": "1 H at 1.08 to 1.09 Å, 1 N at 1.33 Å and 1 C at 1.39 Å (N–C–C 123°)", "C4 and C8": "2 O at 1.26 Å (126 to 127° apart) and 1 C at 1.52 Å", "C6 and C7": "1 N at 1.34 Å and 2 C at 1.39 to 1.47 Å", "C9 and C12": "2 H at 1.09 Å (107 to 110° apart), 1 C at 1.52 Å and 1 S at 1.81 to 1.82 Å (C–C–S 110 to 112°)", "O1, O2, O3 and O4": "1 C at 1.26 Å and 1 Mn at 2.15 to 2.16 Å (C–O–Mn 121 to 144°)", "S": "2 C at 1.81 and 1.82 Å (99° apart)"}, "shortest_distances_of_other_pairs_Å": {"Mn–Mn": 3.51}, "lowest_mixture_of_other_formulas": [{"formula": "C", "share_of_atoms": 0.397}, {"formula": "(NH4)2CO3·H2O", "space_group": "Pnma", "share_of_atoms": 0.25, "formation_energy_eV_per_atom": -0.855, "structure_is_from": "OQMD"}, {"formula": "NH3·H2O", "space_group": "Pbca", "share_of_atoms": 0.206, "formation_energy_eV_per_atom": -0.675}, {"formula": "H2O", "space_group": "R-3", "share_of_atoms": 0.088, "formation_energy_eV_per_atom": -1.067, "structure_is_from": "the Materials Project"}, {"formula": "MnS", "space_group": "F-43m", "share_of_atoms": 0.059, "formation_energy_eV_per_atom": -1.103, "structure_is_from": "the Materials Project"}], "energy_above_that_mixture_meV_per_atom": 197}, "structure": {"cell": {"a": 7.804, "b": 8.997, "c": 10.309, "alpha": 73.81, "beta": 73.18, "gamma": 80.04}, "sites": [["N", "2i", 0.1256, 0.347, 0.1791], ["N", "2i", 0.2416, 0.6242, 0.1007], ["H", "2i", 0.0216, 0.1674, 0.3398], ["H", "2i", 0.0309, -0.005, 0.1842], ["H", "2i", 0.1272, 0.1055, 0.9234], ["H", "2i", 0.2314, 0.3658, 0.8339], ["H", "2i", 0.2543, 0.0018, 0.6981], ["H", "2i", 0.2911, 0.8092, 0.1589], ["H", "2i", 0.3643, 0.0474, 0.5158], ["H", "2i", 0.3492, 0.7812, 0.5865], ["H", "2i", 0.395, 0.5436, 0.7847], ["H", "2i", 0.4794, 0.9279, 0.9214], ["H", "2i", 0.4632, 0.2117, 0.2674], ["H", "2i", 0.4768, 0.3652, 0.4529], ["Mn", "2i", 0.0919, 0.5102, 0.3213], ["C", "2i", 0.0714, 0.1118, 0.1399], ["C", "2i", 0.0686, 0.2058, 0.2271], ["C", "2i", 0.128, 0.1715, -0.0035], ["C", "2i", 0.1666, 0.2283, 0.5825], ["C", "2i", 0.187, 0.3185, 0.9455], ["C", "2i", 0.1891, 0.4014, 0.0407], ["C", "2i", 0.2676, 0.5507, -0.0015], ["C", "2i", 0.2806, 0.6201, 0.4965], ["C", "2i", 0.3094, 0.0937, 0.6084], ["C", "2i", 0.3151, 0.7566, 0.0718], ["C", "2i", 0.3716, 0.6076, 0.8639], ["C", "2i", 0.4163, 0.7148, 0.5086], ["C", "2i", 0.4196, 0.8213, 0.9403], ["C", "2i", 0.4496, 0.7444, 0.835], ["O", "2i", 0.0517, 0.2606, 0.6875], ["O", "2i", 0.1763, 0.5593, 0.6102], ["O", "2i", 0.178, 0.2991, 0.4567], ["O", "2i", 0.2847, 0.6077, 0.3772], ["S", "2i", 0.4865, 0.1571, 0.6566]], "relaxed_in": "r²SCAN+rVV10", "before_relaxation": {"source": "a measured one from the Crystallography Open Database", "space_group": "P-1", "cell": {"a": 8.018, "b": 9.104, "c": 10.484, "alpha": 73.86, "beta": 72.86, "gamma": 80.71}, "sites": [["N", "2i", 0.1309, 0.3468, 0.1805], ["N", "2i", 0.2417, 0.6229, 0.1037], ["H", "2i", 0.0339, 0.1677, 0.3204], ["H", "2i", 0.0377, 0.0182, 0.1754], ["H", "2i", 0.1233, 0.1224, 0.9394], ["H", "2i", 0.2255, 0.3638, 0.8567], ["H", "2i", 0.2547, 0.0233, 0.6821], ["H", "2i", 0.2939, 0.8056, 0.1431], ["H", "2i", 0.3615, 0.067, 0.5271], ["H", "2i", 0.3617, 0.7748, 0.5705], ["H", "2i", 0.3818, 0.559, 0.8013], ["H", "2i", 0.4607, 0.9137, 0.9256], ["H", "2i", 0.4924, 0.214, 0.2472], ["H", "2i", 0.4997, 0.3621, 0.4605], ["Mn", "2i", 0.0929, 0.5086, 0.3248], ["C", "2i", 0.0736, 0.117, 0.1401], ["C", "2i", 0.0746, 0.2067, 0.2259], ["C", "2i", 0.1276, 0.1782, 0.0003], ["C", "2i", 0.1735, 0.2379, 0.5797], ["C", "2i", 0.1878, 0.3216, 0.9509], ["C", "2i", 0.1913, 0.4024, 0.0442], ["C", "2i", 0.2667, 0.5513, 0.0028], ["C", "2i", 0.2715, 0.6287, 0.493], ["C", "2i", 0.3104, 0.1059, 0.6087], ["C", "2i", 0.3126, 0.7551, 0.0735], ["C", "2i", 0.3658, 0.6105, 0.8698], ["C", "2i", 0.4132, 0.7125, 0.5048], ["C", "2i", 0.4129, 0.8213, 0.9433], ["C", "2i", 0.4397, 0.7456, 0.841], ["O", "2i", 0.0615, 0.2716, 0.6812], ["O", "2i", 0.1631, 0.577, 0.6031], ["O", "2i", 0.1874, 0.304, 0.4566], ["O", "2i", 0.2772, 0.6141, 0.3771], ["S", "2i", 0.4815, 0.1665, 0.658]]}}, "measured": ["Measured at an unlisted temperature: a = 8.018 Å, b = 9.104 Å, c = 10.484 Å, α = 73.86°, β = 72.86° and γ = 80.71° (Grirrane et al., Chemical Communications (Cambridge, United Kingdom), 2003; COD 7103974). The relaxed volume is 5.4% smaller. In the measured cell, the relaxed fractional coordinates put every atom but H within 0.19 Å of its measured place, and every H within 0.27 Å. A measured place of H is often rough, above all where it was found with X-rays, which hardly see H and put it too near the atom that it is bonded to."], "notes_on_the_results": {"notes": ["DFT reaches this structure both by itself and after a learned potential has taken the relaxation's first steps. No distortion of lower symmetry was looked for, except any that an order of spins or orbitals brings, so the crystal may be unstable against one.", "Its volume ends 5% smaller than in the measured structure from which it began. The calculation leaves out thermal and zero-point expansion.", "The strongest bonds, judged by their lengths, form chains, and the shortest contact between those is H–H at 2.11 Å. Between atoms other than H it is N–C at 3.24 Å.", "The formation energy is relative to N₂ molecules, H₂ molecules, antiferromagnetic δ-Mn (lower in r²SCAN+rVV10 than its usual form), graphite, O₂ molecules and orthorhombic S₈.", "The MnS in the mixture lies 13 meV per atom below its usual form, which is in space group Fm-3m (COD 9008675).", "The band gap is direct, at the zone-boundary point k = (0, 0, 0.5). Here k is in the reciprocal axes of the conventional cell."]}, "run_times": {"relaxation_and_ground_state": ["The learned potential PET-OMat, first guess at the structure, which DFT may not use (68 atoms): 40 s on 4 vCPUs (AMD EPYC).", "r²SCAN+rVV10 single point, 24 runs (spin-polarised): from 14 s (68 atoms, 18 k-points, light settings) to 32 s (136 atoms, 12 k-points, light settings) on 16 vCPUs (AMD EPYC), summing to 9.6 min.", "r²SCAN+rVV10 relaxation, 5 runs (68 atoms, spin-polarised): from 27 s (18 k-points, 2 steps) to 4.8 min (75 k-points, 8 steps) on 16 vCPUs (AMD EPYC), summing to 8.6 min.", "r²SCAN+rVV10 single point with band energies, 2 runs (68 atoms, 75 k-points, spin-polarised): 2.1 min (bands at 17 k-points) and 3.1 min (bands at 77 k-points) on 16 vCPUs (AMD EPYC).", "Together these used 6.3 vCPU-hours."]}}